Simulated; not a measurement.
{"series": "Binding of L, with a charge of −1, to give Ag(I) with 3 × L, at a net charge of −2", "what_changes": "the ligand L", "about": "These values are gathered from the members' own records, and the series may have further members that aren't given here. A pair of members is compared in the methods that have both. The methods disagree on it if two put it in opposite orders, each by more than any stated margin, and it's otherwise too close to tell if one is within that margin. Signs are counted likewise. A percentage is null where the mean size is within the margin. Agreement between methods doesn't show that they're right.", "quantities": [{"quantity": "log₁₀ K of binding, with 12 outer waters", "methods_and_checks": ["Single points in def2-TZVPD and SMD water, with any CCSD(T) in a local approximation (DLPNO) and near its basis limit, on B3LYP-D4's structures and vibrations of the lowest forms that a learned potential proposed, at 25 °C. Any CCSD(T) has ωB97M-V's outer waters. All methods share their arrangements, which scatter by about 6 kJ/mol a solute, so small differences between members may be chance. Against 553 binding constants that were measured, or follow from measured constants, ωB97M-V's values with 12 outer waters were 2.5 powers of ten off on average (50% of their mean size), with a mean error of +1.8. The other methods' average misses were: PBE0-D3(BJ) 3.3, r²SCAN-D4 2.9, CCSD(T) 2.5 (on 131). Between like-charged cases that differ only in the ion or the ligand, the 2741 changes were off by 67% of their measured mean size, and 92% of the 1754 of a power of ten or more had the right sign. Within one oxidation state, the 2708 changes were off by 67% of their measured mean size, and 92% of the 1736 of a power of ten or more had the right sign. The check of ωB97M-V, whose marks were 2 powers of ten, 50% and 85%, was missed."], "members": [{"member": "chloride, as Cl⁻", "note": "[AgCl₂]⁻ + Cl⁻ + H₂O ⇌ [AgCl₃(H₂O)]²⁻.", "ωB97M-V": -1.9, "PBE0-D3(BJ)": -4.3, "r²SCAN-D4": -2.9}, {"member": "cyanide, as CN⁻", "note": "[Ag(CN)₂]⁻ + CN⁻ ⇌ [Ag(CN)₃]²⁻.", "ωB97M-V": 3.9, "PBE0-D3(BJ)": 3.1, "r²SCAN-D4": 3.7, "CCSD(T)": 2.7}, {"member": "iodide, as I⁻", "note": "[AgI₂(H₂O)]⁻ + I⁻ ⇌ [AgI₃]²⁻ + H₂O.", "ωB97M-V": 0.4, "PBE0-D3(BJ)": 0.3, "r²SCAN-D4": -0.4}], "agreement": {"margin": 0.5, "all methods": {"on_each_member's_sign": {"agree": 2, "disagree": 0, "too_close_to_tell": 1}, "on_each_pair's_order": {"agree": 3, "disagree": 0}}, "PBE0-D3(BJ) against ωB97M-V": {"on_each_member's_sign": {"agree": 2, "disagree": 0, "too_close_to_tell": 1}, "on_each_pair's_order": {"agree": 3, "disagree": 0}, "mean_difference": -1.1, "mean_absolute_difference_as_percent_of_the_mean_size": 53.2, "mean_absolute_difference_in_changes_between_members_as_percent_of_their_mean_size": 39.7}, "r²SCAN-D4 against ωB97M-V": {"on_each_member's_sign": {"agree": 2, "disagree": 0, "too_close_to_tell": 1}, "on_each_pair's_order": {"agree": 3, "disagree": 0}, "mean_difference": -0.667, "mean_absolute_difference_as_percent_of_the_mean_size": 32.3, "mean_absolute_difference_in_changes_between_members_as_percent_of_their_mean_size": 13.8}}}, {"quantity": "log₁₀ K of binding, with no outer waters", "methods_and_checks": ["Single points in def2-TZVPD and SMD water, with any CCSD(T) in a local approximation (DLPNO) and near its basis limit, on B3LYP-D4's structures and vibrations of the lowest forms that a learned potential proposed, at 25 °C. Each species' form was chosen by ωB97M-V, allowing for outer waters, and so needn't be its lowest without them, or in another method. Against 553 binding constants that were measured, or follow from measured constants, ωB97M-V's values with no outer waters were 9.3 powers of ten off on average (185% of their mean size), with a mean error of +9.3. The other methods' average misses were: PBE0-D3(BJ) 10.0, r²SCAN-D4 10.1, LC-ωPBE-D3(BJ) 10.4, CCSD(T) 9.1 (on 188). Between like-charged cases that differ only in the ion or the ligand, the 2741 changes were off by 121% of their measured mean size, and 93% of the 1754 of a power of ten or more had the right sign. Within one oxidation state, the 2708 changes were off by 120% of their measured mean size, and 93% of the 1736 of a power of ten or more had the right sign. The check of ωB97M-V, whose marks were 2 powers of ten, 50% and 85%, was missed."], "members": [{"member": "chloride, as Cl⁻", "note": "[AgCl₂]⁻ + Cl⁻ ⇌ [AgCl₃]²⁻.", "ωB97M-V": 0.3, "PBE0-D3(BJ)": -0.6, "r²SCAN-D4": -0.2, "LC-ωPBE-D3(BJ)": -0.5, "CCSD(T)": -1.0}, {"member": "cyanide, as CN⁻", "note": "[Ag(CN)₂]⁻ + CN⁻ ⇌ [Ag(CN)₃]²⁻.", "ωB97M-V": 1.6, "PBE0-D3(BJ)": 1.3, "r²SCAN-D4": 1.7, "LC-ωPBE-D3(BJ)": 2.3, "CCSD(T)": 0.5}, {"member": "iodide, as I⁻", "note": "[AgI₂]⁻ + I⁻ ⇌ [AgI₃]²⁻.", "ωB97M-V": 1.2, "PBE0-D3(BJ)": 0.9, "r²SCAN-D4": 1.0, "LC-ωPBE-D3(BJ)": 1.3, "CCSD(T)": 0.0}], "agreement": {"margin": 0.5, "all methods": {"on_each_member's_sign": {"agree": 0, "disagree": 0, "too_close_to_tell": 3}, "on_each_pair's_order": {"agree": 2, "disagree": 0, "too_close_to_tell": 1}}, "PBE0-D3(BJ) against ωB97M-V": {"on_each_member's_sign": {"agree": 2, "disagree": 0, "too_close_to_tell": 1}, "on_each_pair's_order": {"agree": 2, "disagree": 0, "too_close_to_tell": 1}, "mean_difference": -0.5, "mean_absolute_difference_as_percent_of_the_mean_size": 48.4, "mean_absolute_difference_in_changes_between_members_as_percent_of_their_mean_size": 46.2}, "r²SCAN-D4 against ωB97M-V": {"on_each_member's_sign": {"agree": 2, "disagree": 0, "too_close_to_tell": 1}, "on_each_pair's_order": {"agree": 2, "disagree": 0, "too_close_to_tell": 1}, "mean_difference": -0.2, "mean_absolute_difference_as_percent_of_the_mean_size": 25.8, "mean_absolute_difference_in_changes_between_members_as_percent_of_their_mean_size": 46.2}, "LC-ωPBE-D3(BJ) against ωB97M-V": {"on_each_member's_sign": {"agree": 2, "disagree": 0, "too_close_to_tell": 1}, "on_each_pair's_order": {"agree": 2, "disagree": 0, "too_close_to_tell": 1}, "mean_difference": 0.0, "mean_absolute_difference_as_percent_of_the_mean_size": 51.6, "mean_absolute_difference_in_changes_between_members_as_percent_of_their_mean_size": 115.4}, "CCSD(T) against ωB97M-V": {"on_each_member's_sign": {"agree": 0, "disagree": 0, "too_close_to_tell": 3}, "on_each_pair's_order": {"agree": 2, "disagree": 0, "too_close_to_tell": 1}, "mean_difference": -1.2, "mean_absolute_difference_as_percent_of_the_mean_size": 116.1, "mean_absolute_difference_in_changes_between_members_as_percent_of_their_mean_size": 15.4}}}, {"quantity": "the product's shortest bond from the centre to that ligand, in Å", "methods_and_checks": ["B3LYP-D4 in C-PCM water, with no outer waters. Each species' form was chosen by ωB97M-V, allowing for outer waters, and so needn't be its lowest without them, or in another method."], "members": [{"member": "chloride, as Cl⁻", "note": "In [AgCl₃]²⁻.", "B3LYP-D4": 2.554}, {"member": "cyanide, as CN⁻", "note": "In [Ag(CN)₃]²⁻.", "B3LYP-D4": 2.177}, {"member": "iodide, as I⁻", "note": "In [AgI₃]²⁻.", "B3LYP-D4": 2.843}]}]}